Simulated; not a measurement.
{"reaction": "BEtCl2 → BCl2 + Et", "what": "Loss of Et from dichloro(ethyl)borane as a radical, in the gas", "ligands": {"Et": "ethyl"}, "about": "Each species is calculated as one uncharged molecule in vacuum, in its lowest form found, whatever its form in a real solid, liquid or vapour. Molecules are chosen to fill series, and some have never been made.", "series": ["Loss of Et from MEtCl2 as a radical, in the gas", "Loss of X from BCl2X as a radical, in the gas", "Loss of Et from BEtZ2 as a radical, in the gas"], "method": {"program": "The DFT code, in Gaussian basis sets, with all electrons and scalar relativity (X2C).", "structures": "Shapes, conformers and spins were searched with the learned potential OrbMol-v2. The lowest few of each spin were then relaxed in PBE0-D3(BJ), which also gave the harmonic vibrations. That used x2c-TZVPPall on C and H, and the energies' basis on other atoms.", "energies": "Single points on those structures, each with a search for lower electronic states, in x2c-TZVPPall (quadruple zeta from K on) with added diffuse functions, and with no counterpoise correction. Open shells are unrestricted, and so is a singlet where that lowers it. Each species has the spin that is lowest in ωB97M-V, which is the main method. ωB97M(2) is a double hybrid.", "CCSD(T)": "On restricted Hartree–Fock orbitals, in x2c-TZVPPall, plus MP2's change on going to x2c-QZVPPall with added diffuse functions. Hf to Hg instead have cc-pwCVTZ-PP and cc-pwCVQZ-PP, with core potentials. The valence is correlated, with any shells just under it, and the rest is frozen. It isn't extrapolated to a complete basis.", "thermal_terms": "An ideal gas at 1 bar, of rigid rotors with PBE0-D3(BJ)'s unscaled harmonic vibrations. The entropy of modes under about 100 cm⁻¹ is damped by Grimme's formula. Only one conformer counts, so entropies and free energies of floppy molecules are rough. All the methods share these terms, and the spin–orbit shift.", "charges_and_bond_orders": "Intrinsic charges and spin populations come from the DFT code's own form of intrinsic atomic orbitals, and bond orders are Wiberg–Mayer indices in similar orbitals.", "spin_orbit_coupling": "Only degenerate radicals' first-order lowering is counted, from their PBE0 orbitals, or for a free atom from the DFT code's built-in PBE atom."}, "check_against_measurements": "This reaction counts as unchecked, as the check had too few cases like it. On 36 measured main-group bond enthalpies (nearly all to H, halogens or alkyls, and none of them to Ga or In), ωB97M-V is off by a mean of 10 kJ/mol (3.1%), and passes the marks that were set beforehand.", "check_of_the_search": "Of 139 random reactions that were searched again, with 2.5 times the effort and other random starts, 0 of 263 species and 2 of 32 saddles came out over 4 kJ/mol lower. The largest fall in a barrier was 41 kJ/mol (13%). The reaction enthalpies moved by a mean of 0.1 kJ/mol (0.04%). That leaves out 1 whose repeat hadn't ended.", "products_less_reactants": {"enthalpy_at_298_K_kJ_per_mol": {"ωB97M-V": 437.3, "PBE0-D3(BJ)": 415.3, "r²SCAN-D4": 392.1, "ωB97M(2)": 436.2, "CCSD(T)": 426.7}, "agreement": "The 5 values agree on its sign. They span 45 kJ/mol, or 10% of ωB97M-V's.", "its_parts_kJ_per_mol": {"ωB97M-V electronic energy": 453.5, "spin–orbit shift": 0.0, "PBE0-D3(BJ) zero-point energy": -21.0, "heating to 298 K": 4.8}, "PBE0-D3(BJ)_entropy_at_298_K_J_per_mol_K": 186, "ωB97M-V_Gibbs_energy_at_1_bar_kJ_per_mol": {"298 K": 382, "500 K": 343, "700 K": 305}, "D3(BJ)_dispersion's_part_of_PBE0's_value_kJ_per_mol": 8.8}, "the_broken_bond_in_PBE0-D3(BJ)": {"ligand": "Et", "distances_Å": {"B–C": 1.556}, "bond_order": 1.02, "relaxed_force_constant_N_per_m": 384, "ligand's_intrinsic_charge_e": -0.09, "ligand's_Bader_charge_e": -0.6, "electronic_energy_to_part_the_unrelaxed_fragments_kJ_per_mol": 475, "their_relaxation_afterwards_kJ_per_mol": {"the rest": -6, "the ligand": -38}}, "ceilings_on_the_rate": {"method": "A rough ceiling, as no path was searched: the equilibrium constant, times the rate at which the two products would rejoin if every collision of hard spheres 5 Å across did so, and at most kT/h. A barrier to rejoining, a change of spin or the need to line up makes the real rate lower, perhaps by powers of ten. It's the forward rate alone, in the high-pressure limit, so a small molecule at a reactor's pressure can be far slower, and a surface far faster. The rates aren't checked against measurements, and an error of 10 kJ/mol changes one 8-fold at 300 °C. The methods share their entropies, whose error can be tenfold too, and isn't in the spread.", "200 °C": {"log10_of_the_rate_per_s": {"ωB97M-V": -28.6, "PBE0-D3(BJ)": -26.1, "r²SCAN-D4": -23.6, "ωB97M(2)": -28.4, "CCSD(T)": -27.4}, "spread_across_methods_in_powers_of_ten": 5.0, "in_ωB97M-V": {"set_by": "the products' parting", "ΔH_kJ_per_mol": 437, "log10_of_the_prefactor_of_exp(−ΔH/RT)_per_s": 19.7}}, "300 °C": {"log10_of_the_rate_per_s": {"ωB97M-V": -20.1, "PBE0-D3(BJ)": -18.1, "r²SCAN-D4": -16.0, "ωB97M(2)": -20.0, "CCSD(T)": -19.2}, "spread_across_methods_in_powers_of_ten": 4.1, "in_ωB97M-V": {"set_by": "the products' parting", "ΔH_kJ_per_mol": 437, "log10_of_the_prefactor_of_exp(−ΔH/RT)_per_s": 19.7}}, "400 °C": {"log10_of_the_rate_per_s": {"ωB97M-V": -14.2, "PBE0-D3(BJ)": -12.5, "r²SCAN-D4": -10.7, "ωB97M(2)": -14.2, "CCSD(T)": -13.4}, "spread_across_methods_in_powers_of_ten": 3.5, "in_ωB97M-V": {"set_by": "the products' parting", "ΔH_kJ_per_mol": 436, "log10_of_the_prefactor_of_exp(−ΔH/RT)_per_s": 19.6}}}, "species": [{"species": "BEtCl2", "name": "dichloro(ethyl)borane", "formula": "C2H5BCl2", "spin": "singlet", "starts_relaxed": {"by the learned potential": 24, "by DFT, until clearly higher": 2}, "in_PBE0-D3(BJ)": {"bonds_to_the_centre": [{"ligand": "Et", "count": 1, "distances_Å": {"B–C": 1.556}, "bond_order": 1.02, "relaxed_force_constant_N_per_m": 384, "ligand's_intrinsic_charge_e": -0.09}, {"ligand": "Cl", "count": 2, "distances_Å": {"B–Cl": 1.749}, "bond_order": 1.22, "relaxed_force_constant_N_per_m": 341, "ligand's_intrinsic_charge_e": -0.07}], "angles_degrees": {"C–B–Cl": [120, 123], "Cl–B–Cl": [118]}, "centre's_charge_e": {"intrinsic": 0.24, "Bader": 2.02}, "dipole_moment_D": 1.52, "highest_filled_level_eV": -8.89, "orbital_gap_eV": 7.64, "zero_point_energy_kJ_per_mol": 188.7, "entropy_at_298_K_J_per_mol_K": 339, "strongest_harmonic_infrared_bands_[cm⁻¹,km/mol]": [[917, 244], [972, 70], [1072, 107], [1105, 62], [1336, 45]], "atoms_Å": "B 0.000 0.000 0.000; C -1.359 -0.590 2.177; C -0.598 -1.075 0.953; H -1.732 -1.428 2.767; H -0.724 0.018 2.823; H -2.214 0.026 1.894; H -1.230 -1.723 0.331; H 0.233 -1.731 1.243; Cl -0.181 1.716 0.285; Cl 0.895 -0.495 -1.424"}}, {"species": "BCl2", "name": "boron dichloride", "formula": "BCl2", "spin": "doublet", "⟨S²⟩_in_ωB97M-V": 0.752, "starts_relaxed": {"by the learned potential": 8, "by DFT, until clearly higher": 3}, "in_PBE0-D3(BJ)": {"bonds_to_the_centre": [{"ligand": "Cl", "count": 2, "distances_Å": {"B–Cl": 1.719}, "bond_order": 1.35, "relaxed_force_constant_N_per_m": 373, "ligand's_intrinsic_charge_e": -0.01}], "angles_degrees": {"Cl–B–Cl": [125]}, "centre's_charge_e": {"intrinsic": 0.02, "Bader": 1.42}, "centre's_intrinsic_spin_population": 0.88, "dipole_moment_D": 0.28, "highest_filled_level_eV": -6.45, "orbital_gap_eV": 4.4, "zero_point_energy_kJ_per_mol": 11.9, "entropy_at_298_K_J_per_mol_K": 270, "strongest_harmonic_infrared_bands_[cm⁻¹,km/mol]": [[282, 1], [703, 19], [1008, 388]], "atoms_Å": "B 0.000 0.000 0.000; Cl -1.614 -0.338 0.486; Cl 0.955 -0.980 -1.041"}}, {"species": "Et", "name": "ethyl radical", "formula": "C2H5", "smiles": "[CH2]C", "spin": "doublet", "⟨S²⟩_in_ωB97M-V": 0.753}], "run_times": ["search over shapes, conformers and spins, with the learned potential OrbMol-v2, 3 runs (3 to 10 atoms): 9 to 41 s each on 4 vCPUs (AMD EPYC, Intel Xeon).", "PBE0-D3(BJ) relaxations and vibrations, in the DFT code, 3 runs (3 to 10 atoms): 20 to 135 s each on 4 vCPUs (AMD EPYC, Intel Xeon).", "single points in four functionals, with PBE0's charges and bond orders, in the DFT code, 3 runs (3 to 10 atoms): 13 to 53 s each on 4 vCPUs (AMD EPYC).", "CCSD(T) in a triple-zeta basis, and MP2 in a quadruple-zeta one, in the DFT code (10 atoms): 47 s on 8 vCPUs (AMD EPYC).", "CCSD(T) in a triple-zeta basis, and MP2 in a quadruple-zeta one, in the DFT code, 2 runs (3 to 7 atoms): 8 to 9 s each on 4 vCPUs (AMD EPYC).", "PBE0-D3(BJ) single points of the two unrelaxed fragments, in the DFT code (3 atoms): 5 s on 4 vCPUs (AMD EPYC)."]}